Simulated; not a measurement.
{"fragment": "CH2", "formula": "CH2", "face": "C54-TiSi₂(131)", "about": "Part of a network of reactions for the thermal atomic layer deposition of TiSi2 on itself. The slab was cut from the crystal at rev-vdW-DF2's lattice (a = 4.805, b = 8.267, c = 8.541 Å), and is 7.5 Å thick, with its lowest 50% of atoms held and Si and Ti outermost. In rev-vdW-DF2 its surface energy is 10% above that of the lowest face that was tried, (111), at chemical potentials midway between those of the film's equilibria with its two neighbouring solids. In rev-vdW-DF2's tests of this slab with Cl, CO and an adatom, a finer k-mesh than the energies' moved an energy of adsorption by up to 0.01 eV (0.8%), a wider cell (where the site was the same) by 0.008 eV (0.5%), and more held layers by 0.01 eV (0.7%), where the percentages are of those energies' mean size. By rev-vdW-DF2's static energies this ending would take up more Si even at the film's Si-poor limit, so a lone fragment here binds to a face that would probably be partly covered. The film is taken to be this form of the crystal, though it may grow in another, or be amorphous.", "method": "Plane-wave PAW DFT. rev-vdW-DF2 made the structures and vibrations, from starts that learned potentials proposed, and r²SCAN+rVV10, optB88-vdW and RPBE are single points on those structures. optB88-vdW is close kin to rev-vdW-DF2, so their agreement shows little, and RPBE has no dispersion, so it binds large fragments too weakly. A star marks what is adsorbed. Each fragment is alone in its cell on a clean face, where a film that grows is crowded and rough. Energies are electronic, with no zero-point energy unless they say so. The slab is Ti24Si48, with its lowest 36 atoms held, in a cell of 1.11 nm² by 22.5 Å, with a dipole correction. Its k-mesh is 2×2 shifted for structures and 3×3 shifted for energies, which are extrapolated from a Gaussian smearing of 0.2 eV. Each energy had a search for lower electronic states. rev-vdW-DF2's also tested for a magnet, and the other methods have spin only where it found one. Free molecules and solids were relaxed in rev-vdW-DF2 too, in cells and meshes of their own, and each method has one cutoff for them and the slab. Atoms count as bonded within 1.22 times the sum of their covalent radii plus 0.1 Å, and hollows of different stacking aren't told apart. Wavenumbers are with the slab held still, so by the reduced mass the stretch of a bond to one of its atoms is too low, by up to about half where that atom is much the lighter.", "search": "The learned potential PET-MAD relaxed 32 starts, which were made by docking it at random sites. It then tried 16 changes to the lowest. Another learned potential relaxed 96 more starts. DFT relaxed 4 of the proposed structures.", "known_errors": ["Against 9 binding energies of H, O and small molecules on Ru, Rh and Ir, derived from measurements, the mean absolute error was 0.33 eV (29% of the mean size) in rev-vdW-DF2, 0.49 (43%) in r²SCAN+rVV10, 0.33 (29%) in optB88-vdW and 0.29 (25%) in RPBE. In rev-vdW-DF2, all of them were too strong. RPBE's error is mostly that of NH₃ and two alkanes, which it binds too weakly or not at all. In rev-vdW-DF2, 7 differences between them of over 0.2 eV (0.61 on average) were 25% off, and 100% had the right sign. So rev-vdW-DF2 missed our pass mark (0.2 eV and 25%, with differences under 50% off and 85% right in sign). Trends between faces are barely tested. No measured case had a halogen, a precursor or a large ligand, or was on Mo or a compound.", "A random 75 early fragments were searched again, about three times as hard and from another seed. In rev-vdW-DF2 that found a state over 0.1 eV lower (3% of a mean formation energy) in 6 of them, by at most 0.8 eV. The larger ones among them had had about 50 to 65 starts on PET-MAD, where later ones have 112."], "formation_energy_eV": {"reaction": "CH4(g) → CH2* + H2(g)", "rev-vdW-DF2": 0.39, "r²SCAN+rVV10": 0.39, "optB88-vdW": 0.39, "RPBE": 0.86, "range": "0.47 eV, 93% of their mean size (0.00 eV without RPBE)", "signs": "agree"}, "in_rev-vdW-DF2": {"bonded": "C to 1 Si and 2 Ti; H to 1 Ti", "bonds_to_the_slab_Å": {"C1–Si(s)": [1.88], "C1–Ti(s)": [2.23, 2.29], "H2–Ti(s)": [2.1]}, "own_bonds_Å": {"C1–H2": 1.12, "C1–H3": 1.1}, "bader_charge_e": -1.19, "bader_charges_e": {"C1": -1.25, "H2": -0.0, "H3": 0.05}, "work_function_eV": {"clean": 4.38, "with_it": 4.2}, "d_band_centre_of_the_bonded_atoms_when_clean_eV": 1.09, "largest_move_of_a_slab_atom_Å": 0.17, "wavenumbers_cm-1": "277 333 375 559 659 696 1364 2707 2968", "poses_and_their_eV_above_it_on_the_structures_mesh": [["C to 1 Si and 2 Ti; H to 1 Ti", 0.0], ["C to 2 Si and 1 Ti; H to 1 Ti", 0.02], ["C to 1 Si and 1 Ti", 0.23], ["C to 2 Si", 0.47]], "structure_Å": "C1 0.00 0.00 1.14; H2 -0.17 -1.05 1.50; H3 0.05 0.60 2.06; Ti(s) -0.38 -1.39 -0.56; Ti(s) -1.30 1.46 -0.06; Si(s) 1.41 0.42 -0.03"}, "run_times": ["a search for a fragment's poses with the learned potential PET-MAD (75 atoms): 121 s on 16 vCPUs (AMD EPYC).", "relaxations with a learned potential, and not DFT (75 atoms): 11 s on one shared H100.", "rev-vdW-DF2 relaxation of a slab, 5 runs (72 to 75 atoms): 31 to 99 s each on 16 vCPUs (AMD EPYC).", "rev-vdW-DF2 single point on a slab, with a search for lower electronic states, 4 runs (72 to 75 atoms): 17 to 511 s each on 16 vCPUs (AMD EPYC, Intel Xeon).", "r²SCAN+rVV10 single point on a slab, with a search for lower electronic states, 2 runs (72 to 75 atoms): 97 to 460 s each on 16 vCPUs (AMD EPYC, Intel Xeon).", "optB88-vdW single point on a slab, with a search for lower electronic states, 2 runs (72 to 75 atoms): 41 to 46 s each on 16 vCPUs (AMD EPYC).", "RPBE single point on a slab, with a search for lower electronic states, 2 runs (72 to 75 atoms): 38 to 47 s each on 16 vCPUs (Intel Xeon).", "rev-vdW-DF2 force constants of an adsorbate by finite differences in the DFT code (75 atoms): 218 s on 16 vCPUs (AMD EPYC)."]}